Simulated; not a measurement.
{"subject": "Diffusion of one Zr adatom at a close-packed step of Ir(100)", "series": ["Adatoms at a close-packed step of Ir(100), in which the adatom changes", "Zr adatoms at a close-packed step of metals' fcc (100) faces, in which the substrate's metal changes"], "substrate": "The cell has Ir₈₀ and one adatom, in 10.84 × 12.42 Å at 84°, and is 23.5 Å high. It was cut from the fcc crystal (a = 3.834 Å in r²SCAN+rVV10), with close-packed rows along x, and its lowest 40 atoms are held. The slab is the vicinal (9 1 1) face, whose straight steps have no kinks and lie only four or five rows apart. The clean slab was relaxed in each semilocal method, also from one random shake, which found nothing lower by over 0.02 eV. No other reconstruction was tried, whatever the real face does.", "method": {"r²SCAN+rVV10": "Plane-wave PAW in the DFT code, with a cutoff of 570 eV (the middle of a smooth one), 3 × 3 k-points centred on Γ, Gaussian smearing of 0.15 eV extrapolated to zero, and a dipole correction. Sites and saddles were run without spin, unless a test of each found a lower magnetic state. Each site and saddle is converged to 0.03 eV/Å on DFT's own forces, and each saddle's DFT curvature along its path is negative or nearly zero, unless a doubt says otherwise. Forces had an SCF tolerance of 1e-6 eV an atom, which is looser than the default. Each energy had the default, and the program's search for lower electronic states.", "PBEsol": "Converged in the same way at its own lattice constant (-0.1%), with a cutoff of 420 eV. Its points began at r²SCAN+rVV10's, and it had no search of its own for other sites or paths.", "RPBE": "Converged in the same way at its own lattice constant (+1.4%), with a cutoff of 420 eV. Its points began at r²SCAN+rVV10's, and it had no search of its own for other sites or paths.", "search": "The learned potential PET-MAD-S v1.6.0 and then PET-OMAD-S v1.0.0, corrected to this case's 31 r²SCAN+rVV10 points, proposed the structures. From 25 unlike places it found 4 sites and traced 6 paths between sites, and 1 exchange with one surface atom, of which DFT followed the lowest if it came within about 0.6 eV of the hops. Every energy here is DFT's, but which sites a saddle joins, and the stability of each point in other directions, rest on that corrected potential.", "left_out": "The energies have no zero-point or thermal part, and no spin–orbit coupling. The cell is neutral, and the surface has no defects but those named."}, "known_errors": ["Against 5 measured barriers along steps, r²SCAN+rVV10's median error is 35% (0.27 eV), and against 10 measured Ehrlich–Schwoebel barriers it is 0.15 eV (120% of their mean size), with 0.68 eV the worst. PBEsol's are 39% and 136%, and RPBE's 30% and 98%. Always guessing the median measured value would err by 18% and 0.05 eV (44%), so both miss our marks. It was noticed afterwards that one measured descent probably counts from a trap at the step's brink. Counted so, r²SCAN+rVV10's median error falls to 0.10 eV (85%), which still misses. Real steps have kinks, at which descent can be easier. On flat faces, mostly of metals, r²SCAN+rVV10's barriers have a median error of 26% against 87 measurements, which misses our mark of 20%.", "Against 26 measured adsorption energies of metal atoms, nearly all on metals, r²SCAN+rVV10's median error is 26% (0.53 eV; always guessing the measured median gives 15%), and it binds too strongly in 21. That misses our mark of 10%.", "A harder search from other starts, begun on another potential, was made for 7 random cases of this sort (1 slower one had not ended, and may do worse). It changed none of 27 barriers by over 0.03 eV, and 1 more had a value in only one of the searches. Rearranged structures are only met by chance, and it met one over 0.1 eV below the usual search's lowest in none of those cases.", "In 4 random cases at steps, one more layer with a finer k-mesh and more vacuum changed barriers by a mean of 0.02 eV (4% of their mean size) and at most 0.05 eV, and adsorption energies by a mean of 0.01 eV (1% or less of their mean size) and at most 0.01 eV. It changed one case's Ehrlich–Schwoebel barriers by more, from +0.09 to -0.06 eV by a hop, and from -0.07 to -0.16 by exchange. Wider terraces weren't tried. "], "meanings": "An adsorption energy is from the clean slab and the free atom, and is negative where the atom binds. The terrace's hop runs along the step, between the first and second rows behind the edge's own. A barrier for descending counts from the lowest site at the brink, or from the terrace's if the brink has none. An Ehrlich–Schwoebel barrier is the descent's saddle less that of the terrace's hop. In an exchange the adatom takes the place of an atom of the edge, and pushes it out to the step's foot. Exchange on the terrace and along the foot isn't covered, though on some (100) faces it is the terrace's easier move.", "energies_eV": {"barrier for hopping on the terrace": {"r²SCAN+rVV10": 1.01, "PBEsol": 1.028, "RPBE": 0.95}, "barrier for hopping along the step's foot": {"r²SCAN+rVV10": 0.676, "PBEsol": 0.678, "RPBE": 0.644}, "barrier for descending by a hop": {"r²SCAN+rVV10": 1.789, "PBEsol": 1.791, "RPBE": 1.612}, "Ehrlich–Schwoebel barrier, by a hop": {"RPBE": 0.817}, "barrier for descending by exchange": {"r²SCAN+rVV10": 1.514, "PBEsol": 1.606, "RPBE": 1.38}, "Ehrlich–Schwoebel barrier, by exchange": {"RPBE": 0.585}, "energy at the step's foot, from the terrace": {"r²SCAN+rVV10": -0.452, "PBEsol": -0.457, "RPBE": -0.363}, "adsorption energy at the step's foot": {"r²SCAN+rVV10": -9.253, "PBEsol": -9.801, "RPBE": -8.416}}, "agreement_between_methods": ["The barrier for hopping along the step's foot spans 0.034 eV among these 3 methods, or 5% of their mean size.", "The adsorption energy at the step's foot spans 1.385 eV among these 3 methods, or 15% of their mean size.", "Of descent by a hop and descent by exchange, descent by exchange is lower in r²SCAN+rVV10, PBEsol and RPBE.", "They agree on the sign of each energy that more than one of them gives."], "rates_per_second": {"about": "At 25, 100, 250 and 400 °C, for crossing one copy of that saddle from the site that its barrier counts from, by transition-state theory with no tunnelling or recrossing. Every method takes r²SCAN+rVV10's prefactors, which treat the adatom alone, on a held slab, as a quantum harmonic oscillator. The prefactors haven't been checked against measurements, and an error of 0.1 eV in a barrier changes a rate 49-fold at 25 °C and 5.6-fold at 400 °C.", "hopping on the terrace": {"prefactor": "2.5e12, 2.5e12, 2.5e12, 2.5e12 (from vibrations of 3.4, 3.4 and 7.0 THz at the site, and 4.1 and 7.6 THz across the saddle)", "r²SCAN+rVV10": "2.2e-5, 5.8e-2, 4.7e2, 7.0e4", "PBEsol": "1.1e-5, 3.3e-2, 3.2e2, 5.1e4", "RPBE": "2.2e-4, 3.8e-1, 1.8e3, 2.0e5", "fastest_over_slowest": "21, 11, 5.6, 3.8"}, "hopping along the step's foot": {"prefactor": "3.7e12, 3.7e12, 3.7e12, 3.7e12 (from vibrations of 3.0, 3.6 and 6.6 THz at the site, and 2.7 and 7.0 THz across the saddle)", "r²SCAN+rVV10": "1.4e1, 2.7e3, 1.1e6, 3.2e7", "PBEsol": "1.3e1, 2.6e3, 1.1e6, 3.1e7", "RPBE": "4.8e1, 7.4e3, 2.3e6, 5.6e7", "fastest_over_slowest": "3.8, 2.9, 2.1, 1.8"}, "descending by a hop": {"prefactor": "2.6e12, 2.6e12, 2.6e12, 2.6e12 (from vibrations of 3.3, 3.3 and 7.0 THz at the site, and 3.9 and 7.6 THz across the saddle)", "r²SCAN+rVV10": "1.5e-18, 1.8e-12, 1.5e-5, 1.0e-1", "PBEsol": "1.4e-18, 1.7e-12, 1.4e-5, 1.0e-1", "RPBE": "1.5e-15, 4.4e-10, 7.6e-4, 2.2e0", "fastest_over_slowest": "1.1e3, 2.6e2, 53, 22"}, "descending by exchange": {"prefactor": "2.5e12, 2.5e12, 2.5e12, 2.5e12 (assumed to be that for hopping on the terrace, so these rates may be tenfold off or more)", "r²SCAN+rVV10": "6.5e-14, 9.1e-9, 6.6e-3, 1.2e1", "PBEsol": "1.8e-15, 5.2e-10, 8.6e-4, 2.4e0", "RPBE": "1.2e-11, 5.9e-7, 1.3e-1, 1.2e2", "fastest_over_slowest": "6.6e3, 1.1e3, 1.5e2, 49"}}, "sites_and_saddles_in_r²SCAN+rVV10": {"terrace site": {"nearest_neighbours_A": "3 Ir at 2.60, 1 Ir at 2.61", "distance_beyond_the_edge's_row_A": -4.01, "height_over_the_edge's_row_A": 1.88, "most_displaced_atom_of_the_slab": "Ir, by 0.07 Å", "adatom's_Bader_charge_e": 1.55, "adatom's_Hirshfeld_moment_muB": 0.0, "change_in_the_work_function_eV": -1.06, "atoms_around_the_adatom_A": "Zr 0.00 0.00 0.00; Ir -1.37 1.60 -1.53; Ir 1.36 1.60 -1.53; Ir 1.36 -1.10 -1.93; Ir -1.36 -1.10 -1.93; Ir 0.00 0.51 -3.57"}, "saddle on the terrace": {"energy_over_the_terrace_site_eV": 1.01, "nearest_neighbours_A": "2 Ir at 2.39", "distance_beyond_the_edge's_row_A": -4.02, "height_over_the_edge's_row_A": 2.02, "most_displaced_atom_of_the_slab": "Ir, by 0.12 Å", "adatom's_Bader_charge_e": 1.46, "adatom's_Hirshfeld_moment_muB": 0.0, "change_in_the_work_function_eV": -1.1, "adatom's_rough_share_of_the_motion_along_the_path": 0.98, "atoms_around_the_adatom_A": "Zr 0.00 0.00 0.00; Ir 0.00 -1.15 -2.10; Ir 0.00 1.72 -1.67; Ir -2.69 -1.05 -2.09; Ir 2.70 -1.05 -2.09; Ir -2.70 1.62 -1.70; Ir 2.70 1.62 -1.70; Ir -1.36 0.54 -3.72; Ir 1.36 0.54 -3.72"}, "site at the brink": {"energy_over_the_terrace_site_eV": 0.21, "nearest_neighbours_A": "2 Ir at 2.59, 2 Ir at 2.65", "distance_beyond_the_edge's_row_A": -1.34, "height_over_the_edge's_row_A": 1.86, "most_displaced_atom_of_the_slab": "Ir, by 0.06 Å", "adatom's_Bader_charge_e": 1.53, "adatom's_Hirshfeld_moment_muB": 0.0, "change_in_the_work_function_eV": -1.15, "atoms_around_the_adatom_A": "Zr 0.00 0.00 0.00; Ir 1.36 -1.06 -1.93; Ir -1.36 -1.06 -1.93; Ir 1.35 1.61 -1.61; Ir -1.36 1.61 -1.61; Ir 0.00 0.52 -3.58"}, "saddle of the descent by a hop": {"energy_over_the_terrace_site_eV": 1.999, "nearest_neighbours_A": "2 Ir at 2.38", "distance_beyond_the_edge's_row_A": 0.68, "height_over_the_edge's_row_A": 1.87, "most_displaced_atom_of_the_slab": "Ir, by 0.09 Å", "adatom's_Bader_charge_e": 1.37, "adatom's_Hirshfeld_moment_muB": 0.0, "change_in_the_work_function_eV": -1.37, "adatom's_rough_share_of_the_motion_along_the_path": 0.98, "atoms_around_the_adatom_A": "Zr 0.00 0.00 0.00; Ir 1.41 -0.36 -1.88; Ir -1.41 -0.36 -1.88; Ir 0.00 1.30 -3.37; Ir 1.36 -3.03 -2.29; Ir -1.36 -3.03 -2.29; Ir 0.00 -1.46 -3.91"}, "saddle of the descent by exchange": {"energy_over_the_terrace_site_eV": 1.724, "nearest_neighbours_A": "1 Ir at 2.45, 1 Ir at 2.49, 1 Ir at 2.64", "distance_beyond_the_edge's_row_A": -0.97, "height_over_the_edge's_row_A": 1.54, "most_displaced_atom_of_the_slab": "Ir, by 1.10 Å, with its neighbours 1 Zr at 2.49, 1 Ir at 2.54, 1 Ir at 2.57 Å", "adatom's_Bader_charge_e": 1.57, "adatom's_Hirshfeld_moment_muB": 0.0, "change_in_the_work_function_eV": -0.89, "adatom's_rough_share_of_the_motion_along_the_path": 0.48, "atoms_around_the_adatom_A": "Zr 0.00 0.00 0.00; Ir -0.80 -1.54 -1.73; Ir -0.87 2.17 -0.85; Ir 1.93 1.23 -1.31; Ir 1.93 -1.45 -1.69; Ir 0.58 0.13 -3.30; Ir -3.34 1.27 -1.33; Ir -2.12 0.13 -3.32; Ir 0.59 2.86 -2.85; Ir -3.45 -1.44 -1.72"}, "site at the step's foot": {"energy_over_the_terrace_site_eV": -0.452, "nearest_neighbours_A": "2 Ir at 2.62, 2 Ir at 2.69, 1 Ir at 2.78", "distance_beyond_the_edge's_row_A": 2.78, "height_over_the_edge's_row_A": 0.13, "most_displaced_atom_of_the_slab": "Ir, by 0.06 Å", "adatom's_Bader_charge_e": 1.65, "adatom's_Hirshfeld_moment_muB": 0.0, "change_in_the_work_function_eV": -0.66, "atoms_around_the_adatom_A": "Zr 0.00 0.00 0.00; Ir -1.38 -1.05 -1.96; Ir 1.38 -1.05 -1.96; Ir -1.36 1.60 -1.68; Ir 1.36 1.60 -1.68; Ir 0.00 -2.73 -0.50; Ir 0.00 0.55 -3.72; Ir -2.72 -2.74 -0.53; Ir 2.73 -2.74 -0.53"}, "saddle along the step's foot": {"energy_over_the_terrace_site_eV": 0.225, "nearest_neighbours_A": "1 Ir at 2.46, 2 Ir at 2.72, 1 Ir at 2.74", "distance_beyond_the_edge's_row_A": 2.39, "height_over_the_edge's_row_A": 0.41, "most_displaced_atom_of_the_slab": "Ir, by 0.16 Å", "adatom's_Bader_charge_e": 1.63, "adatom's_Hirshfeld_moment_muB": 0.0, "change_in_the_work_function_eV": -0.67, "adatom's_rough_share_of_the_motion_along_the_path": 0.96, "atoms_around_the_adatom_A": "Zr 0.00 0.00 0.00; Ir 0.00 -0.66 -2.37; Ir 1.37 -2.24 -0.71; Ir -1.37 -2.24 -0.71; Ir 0.00 1.99 -1.88; Ir -2.73 -0.62 -2.21; Ir 2.73 -0.62 -2.21; Ir 2.71 2.02 -1.92; Ir -2.71 2.01 -1.92"}}, "clean_surface": {"work_function_eV": {"r²SCAN+rVV10": 5.59, "PBEsol": 5.56, "RPBE": 5.28}}, "free_atom": {"moment_muB": {"r²SCAN+rVV10": 4.0, "PBEsol": 4.0, "RPBE": 2.0}, "note": "Each is that method's lowest state, while the real atom has 2 unpaired electrons (by ASE's table)."}, "run_times": ["r²SCAN+rVV10 relaxation of a bulk metal in the DFT code (1 atoms): 12 s on 8 vCPUs (AMD EPYC).", "r²SCAN+rVV10 relaxation of a clean slab (80 atoms): 917 s on 16 vCPUs (AMD EPYC).", "search for sites and paths on the learned potential PET-MAD-S v1.6.0 (81 atoms): 340 s on 8 vCPUs (AMD EPYC).", "r²SCAN+rVV10 single points that steer the search in the DFT code, 5 runs (81 atoms): 23 to 30 s each on one H100.", "search for sites and paths on the learned potential PET-OMAD-S v1.0.0, corrected to the DFT points so far, 2 runs (81 atoms): 261 to 279 s each on 8 vCPUs (AMD EPYC).", "r²SCAN+rVV10 points that settle a minimum, and its search for lower states, in the DFT code, 3 runs (81 atoms): 58 to 67 s each on one H100.", "r²SCAN+rVV10 points that settle a saddle, and its search for lower states, in the DFT code, 4 runs (81 atoms): 69 to 97 s each on one H100.", "r²SCAN+rVV10 single point of a clean slab, with the search for lower states, in the DFT code (80 atoms): 865 s on 16 vCPUs (AMD EPYC).", "r²SCAN+rVV10 states of a free atom in the DFT code (1 atoms): 752 s on 8 vCPUs (AMD EPYC).", "r²SCAN+rVV10 single points for the adatom's vibrations in the DFT code, 6 runs (81 atoms): 30 to 40 s each on one H100.", "PBEsol relaxation of a bulk metal in the DFT code (1 atoms): 8 s on 8 vCPUs (AMD EPYC).", "PBEsol relaxation of a clean slab, 2 runs (80 atoms): 46 to 311 s each on 16 vCPUs (AMD EPYC).", "PBEsol single point of a clean slab, with the search for lower states, in the DFT code (80 atoms): 323 s on 16 vCPUs (AMD EPYC).", "PBEsol states of a free atom in the DFT code (1 atoms): 100 s on 8 vCPUs (AMD EPYC).", "PBEsol points that settle a minimum, and its search for lower states, in the DFT code, 3 runs (81 atoms): 31 to 41 s each on one H100.", "PBEsol points that settle a saddle, and its search for lower states, in the DFT code, 4 runs (81 atoms): 37 to 61 s each on one H100.", "RPBE relaxation of a bulk metal in the DFT code (1 atoms): 9 s on 8 vCPUs (AMD EPYC).", "RPBE relaxation of a clean slab, 2 runs (80 atoms): 50 to 303 s each on 16 vCPUs (AMD EPYC).", "RPBE single point of a clean slab, with the search for lower states, in the DFT code (80 atoms): 371 s on 16 vCPUs (AMD EPYC).", "RPBE states of a free atom in the DFT code (1 atoms): 22 s on 8 vCPUs (AMD EPYC).", "RPBE points that settle a minimum, and its search for lower states, in the DFT code, 3 runs (81 atoms): 32 to 44 s each on one H100.", "RPBE points that settle a saddle, and its search for lower states, in the DFT code, 4 runs (81 atoms): 35 to 43 s each on one H100."]}